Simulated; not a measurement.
{"formula": "Sc2TiRh5Si2", "space_group": "P4/mbm", "property": "optical response and colour of a metal", "method": {"name": "r²SCAN", "program": "dft", "known_error": "In our tests on 21 metals, its reflectance near 633 nm missed the measured one by 4 percentage points in the median, but by 19 to 28 in copper, TiN and AuAl₂, and in an earlier test by 38 in VN."}, "notes": ["The spectrum is that of independent particles, without local fields or spin–orbit coupling. The free electrons' damping isn't calculated, but taken as 0.1 eV. The transitions between bands are smeared by 0.1 eV, and their lifetimes, which would smooth peaks and dips, are left out.", "A reflectance is a flat surface's at normal incidence, and the colour is that of its mirror reflection in daylight. They and ε are means over polarisations. The film is free-standing and has that mean ε, and the sunlight is AM1.5G. The sphere is far smaller than the wavelength, and a value for a range is a mean over photon energy. The dip is the lowest clear local minimum from 390 to 750 nm, and its place is only rough.", "The lowest plasmon is taken as the first energy at which ε₁ rises through zero with an ε₂ under 2, or under 5 if that zero is sharp. The strongest peak of energy loss can lie far higher. Over 8 eV ε₁ often grazes zero, so the plasmon can be many eV wide, and another zero could have counted. Its energy hasn't been tested against measurement."], "caution": "Some of these results are doubtful; see the notes after them.", "structure": {"cell": {"a": 9.368, "c": 3.45}, "sites": [["Sc", "4g", 0.1721, 0.6721, 0], ["Ti", "2a", 0, 0, 0], ["Rh", "2c", 0, 0.5, 0.5], ["Rh", "8j", 0.0704, 0.2081, 0.5], ["Si", "4g", 0.3736, 0.8736, 0]], "relaxed_in": "r²SCAN", "starting_structure": "a calculated one from the Alexandria database"}, "values": {"unscreened_plasma_energy_of_free_electrons_eV": 4.08, "least_unscreened_plasma_energy_over_polarisations_eV": 1.58, "polarisation_of_plasmon_and_onset": "along c", "lowest_plasmon_eV": 18.68, "interband_onset_eV": null, "reflectance_percent": {"450 nm": 51, "550 nm": 48, "633 nm": 48, "650 nm": 49}, "permittivity_at_633_nm": {"ε1": 7.5, "ε2": 17}, "dip_in_reflectance": {"wavelength_nm": 580, "reflectance_percent": 47}, "interband_ε2": {"0.5 eV": 45, "0.75 eV": 37, "1 eV": 24, "1.25 eV": 23, "1.5 eV": 18, "2 eV": 17, "3 eV": 17, "5 eV": 11}, "colour_CIELAB": {"L*": 75, "a*": 0, "b*": -2, "C*": 2}, "sunlight_absorbed_by_an_opaque_piece_percent": 44, "daylight_through_a_10_nm_film_percent": 23, "width_of_hyperbolic_range_eV": 0.0, "absorption_of_a_small_sphere_in_water_um2_per_um3": {"400 to 700 nm": 12, "700 to 1350 nm": 4.9}, "mean_interband_ε2_from_800_to_2500_nm": 29}, "ground_state": {"method": "r²SCAN", "program": "dft", "energy_above_hull_meV_per_atom": 26, "magnetic_order": "none"}, "notes_on_the_results": {"notes": ["The free electrons' plasma energy is 4.08 eV (1.6 across c and 6.7 along c). The plasmon is given for light polarised along c, where the crystal conducts best. That polarisation's ε₁ first rises through zero at 2.08 eV, but with an ε₂ of 10 that is too damped to count as a plasmon. The lowest zero that is sharp, or has little loss, is the plasmon at 18.68 eV.", "Up to 8 eV, the mean ε₂ of the transitions between bands has a local peak of 20 at 2.5 eV. For light polarised along c, the ε₂ of the transitions between bands is already over 1 at 0.3 eV, the lowest energy that is looked at, so no onset is given. A clear window, in which it stays under 1 just above the plasmon, is looked for only where the plasmon lies under 5 eV.", "At 633 nm, by axis, ε is 12 + 20i across c and −2.4 + 10i along c.", "The absorption of a small sphere of it in water has no strong, clear peak between 0.5 and 5 eV, but rises to 51 μm² per μm³ by 5 eV. The sphere's plasmon needs ε₁ near −3.5 and a small ε₂.", "From 0.3 eV, the lowest energy that is looked at, to 2.07 eV, ε₁ is negative for one polarisation and positive for another, and that is the widest of several such stretches. But to count as hyperbolic it has to be larger in size than ε₂ in both, and no such range is 0.05 eV wide. Within that stretch it comes nearest at 0.44 eV, where ε is 30 + 44i across c and −199 + 98i along c.", "Its free electrons move almost only along one direction. Such a metal often opens a gap by a Peierls distortion, which needs a larger cell or less symmetry than the relaxation allows."]}, "run_times": {"this_property": ["r²SCAN single point with independent-particle optics (20 atoms, 224 k-points, 112-point k-mesh for the optics, 306 bands, k·p interpolation between the k-points): 6.0 min on 4 vCPUs (Intel Xeon)."]}}